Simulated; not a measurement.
{"material": "amorphous Zr₉₀Ta₁₀ oxide", "nominal_atomic_percent": {"O": 67.21, "Ta": 3.28, "Zr": 29.51}, "how_its_cells_were_made": "The learned potential PET-MAD-S 1.6 cooled 6 melts of about 100 atoms (starting temperature 3600 to 4100 K) at 79 to 750 K/ps, with its pressure corrected to DFT's, to 45% of their starting temperature, and then to 300 K in a few ps. VASP, in r²SCAN+rVV10 without spin, then relaxed each glass's atoms and volume at 0 K. Springs kept the hot anions from pairing. So fast a quench leaves more disorder than a real glass has, and the composition may really crystallise or unmix.", "cells": 6, "density": {"method": "The volume that VASP's r²SCAN+rVV10 gave after the learned potential's quench.", "known_error": "It was 4% from the measured density (root mean square) in 45 oxide glasses and dense films.", "g_per_cm3": 5.78}, "thermal_conductivity": {"method": "Calculated by the harmonic theory of Allen and Feldman, in r²SCAN+rVV10 without spin, by our plane-wave PAW DFT code. That relaxed each cell's atoms again at its volume, to 0.003 eV/Å, and found its force constants by perturbation theory, at 500 eV and Γ. They were interpolated to 4×4×4 wavevectors, with the long-ranged forces of the Born charges. A mode's diffusivity sums its couplings to the others by the heat flux, and we gave that sum's delta function a Gaussian's standard deviation of 1.1 to 1.2 meV, which is four spacings of the lower half of the modes. The modes have Bose–Einstein statistics, and the structure is frozen at every temperature. Anharmonicity, the long free paths of sound waves, any electrons' heat and a film's interfaces are left out.", "known_error": "It usually reads low, and it failed its check on films. For about 55 bulk oxide glasses at room temperature, it gave a median 0.8 of the measured value, and 0.65 to 1.1 for eight in ten. About a quarter of those were measured as diffusivities, which we multiplied by our own heat capacities. For 19 oxide and nitride films the median was 0.8 too, but that range was 0.5 to 1.6, and it predicted the changes between one laboratory's films no better than assuming none. In–Zn and In–Ga–Zn oxides read 0.45 to 0.75, and no oxide of Hf or Zr could be checked. Other temperatures are nearly unchecked, and the cold values can be much lower still, as Si₃N₄'s was at 100 K.", "numerical_tests": "In tests on three to fourteen oxide cells each, other k-points, a higher cutoff or HSE06 moved the value at 300 K by under 2%. Twice the atoms moved Al₂O₃'s by 2%, and SiO₂'s by −1 ± 8%. VASP's force constants, with our own sum, agreed within 3% in two cells.", "at_300_k_w_per_m_k": 0.999, "its_standard_error_over_the_cells": 0.01, "by_cell_at_300_k_w_per_m_k": {"1": 1.0, "2": 0.975, "3": 0.993, "4": 1.05, "5": 1.02, "6": 0.962}, "thermal_diffusivity_at_300_k_mm2_per_s": 0.4, "by_temperature_w_per_m_k": {"100 K": 0.473, "150 K": 0.678, "200 K": 0.825, "250 K": 0.927, "300 K": 0.999, "400 K": 1.09, "500 K": 1.14, "600 K": 1.17}}, "minimum_thermal_conductivity": {"method": "Cahill and Pohl's formula, for comparison, with the speeds of sound from Voigt's averages of VASP's r²SCAN+rVV10 elastic constants. For those a learned potential proposed how the ions follow a strain.", "known_error": "For about 75 oxides and nitrides, the value at 300 K was a median 1.0 times the measured one, and 0.7 to 1.6 for eight in ten. Such cells' Young's moduli average about a fifth under the measured ones, so the speeds are probably a tenth low.", "longitudinal_and_transverse_speeds_km_per_s": [5.63, 2.92], "at_300_k_w_per_m_k": 1.0, "at_high_temperature_w_per_m_k": 1.2}, "thermodynamics": {"method": "Our harmonic sums over the same r²SCAN+rVV10 modes of our DFT code, at constant volume.", "known_error": "They weren't checked against measurements. They leave out anharmonicity, expansion, the glass transition and the configurational entropy.", "heat_capacity_j_per_g_k": {"100 K": 0.167, "150 K": 0.263, "200 K": 0.337, "250 K": 0.392, "300 K": 0.432, "400 K": 0.482, "500 K": 0.511, "600 K": 0.528}, "vibrational_entropy_at_300_k_j_per_k_and_mole_of_atoms": 18.9, "zero_point_energy_mev_per_atom": 68.7}, "vibrations": {"method": "Our sums over the same harmonic r²SCAN+rVV10 modes and Allen–Feldman diffusivities of our DFT code, with the cells pooled. A participation ratio is 1 where all atoms share a mode's energy equally.", "known_error": "They weren't checked against measurements. In four cells of various glasses, VASP's wavenumbers agreed within about 5 cm⁻¹ (root mean square). So small a cell describes the lowest band poorly, and overstates a localised mode's participation ratio.", "columns": ["per cent of the modes", "their mean diffusivity in mm²/s", "per cent of the conductivity at 300 K", "their mean participation ratio at Γ", "per cent of the infrared intensity at Γ, by the Born charges of every cell"], "by_wavenumber_per_cm": {"0 to 50": [1.2, 1.112, 4.5, 0.18, 0.1], "50 to 100": [5.4, 0.622, 10.9, 0.27, 0.6], "100 to 150": [8.4, 0.502, 13.6, 0.31, 1.4], "150 to 200": [9.2, 0.455, 13.1, 0.37, 3.3], "200 to 250": [9.2, 0.422, 11.7, 0.42, 6.7], "250 to 300": [9.0, 0.383, 9.8, 0.44, 12.1], "300 to 350": [8.4, 0.335, 7.6, 0.46, 13.7], "350 to 400": [7.6, 0.322, 6.3, 0.41, 15.6], "400 to 450": [7.6, 0.328, 5.9, 0.4, 12.8], "450 to 500": [7.3, 0.313, 5.0, 0.37, 11.5], "500 to 550": [6.6, 0.284, 3.8, 0.33, 7.8], "550 to 600": [5.3, 0.279, 2.7, 0.3, 5.7], "600 to 650": [3.6, 0.264, 1.5, 0.27, 2.5], "650 to 700": [3.2, 0.285, 1.4, 0.3, 1.9], "700 to 750": [3.6, 0.287, 1.3, 0.25, 1.7], "750 to 800": [2.4, 0.233, 0.7, 0.19, 1.2], "800 to 850": [1.3, 0.116, 0.2, 0.09, 0.7], "850 to 900": [0.5, 0.037, 0.0, 0.05, 0.4], "900 to 950": [0.1, 0.018, 0.0, 0.03, 0.1], "950 to 1000": [0.1, 0.102, 0.0, 0.02, 0.1]}}, "dielectric_response": {"method": "Perturbation theory in r²SCAN+rVV10 by our DFT code, on a shifted 2×2×2 mesh, with the ions' part from the harmonic modes at Γ. One soft mode can dominate that part in a cell, so these are medians over every cell.", "known_error": "These weren't themselves checked against measurements. In 356 oxide cells both constants were a median 2% above those of a method in VASP, whose static constant erred by about 25% against measured oxides. That one was 1.6 to 1.8 times too high for five of nine films with much La or Zr, and only 0.4 to 0.6 of the four highest measured constants, those of Nb₂O₅, SrTa₂O₆, LaLuO₃ and a bismuth borate.", "electronic_dielectric_constant": 4.72, "static_dielectric_constant": 23.6, "mean_born_charges_e": {"O": -2.58, "Ta": 6.03, "Zr": 5.2}}, "notes_on_the_results": {"remarks": ["2 of the 6 melts showed Bragg peaks at first, and ended amorphous only when cooled again, faster."]}, "run_times": ["r²SCAN+rVV10 relaxation, perturbation theory with a field and Allen–Feldman sums in our DFT code, 6 runs (97 to 101 atoms): 485 to 638 s each on 16 vCPUs (AMD EPYC)."]}